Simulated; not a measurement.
{"material": "amorphous Mg₁O₀.₇₃N₀.₁₈ on monolayer WSe₂", "family": "amorphous insulators on monolayer channels", "design": {"channel": "WSe2", "host": "Mg", "guest": null, "share": 0.3, "nitrogen": 0.2}, "what": "one periodic stack of amorphous Mg₁O₀.₇₃N₀.₁₈ and monolayer WSe₂, with two interfaces", "formula": "Mg84W12H8N16O64Se24", "method": "A stack is periodic, with one perfect trigonal prismatic sheet of 12 formula units between the two faces of a film of the insulator. The film was melted and quenched alone by the learned potential PET-MAD, with every mass set to 25 u, and four hydrogens on each face, which extra anions balance (two H₂O in an oxide). Restraints kept it within 21 Å, the anions apart, and each hydrogen on an anion near its face. That potential, with D3's dispersion, laid the sheet on the film and set the stack's height. Then r²SCAN+rVV10 relaxed its atoms for up to about eight steps at Γ, and r²SCAN at one other k-point lined up the sheet and the film's middle by the potentials at their atoms. The insulator's edges are medians over 6 cells of the glass alone, which PET-MAD quenched and r²SCAN relaxed. They are from PBE0 with 1/ε∞ of exact exchange, in one snapshot of PET-MAD's zero-point and 300 K vibrations. The sheet is cut from the 2H crystal, as r²SCAN+rVV10 relaxes that. Its edges are the free sheet's in HSE06, each moved as spin–orbit coupling moves r²SCAN's. The code is our DFT code, but for the crystal, the spin–orbit shifts and the glass's ε∞, which are VASP's.", "check_against_measurements": {"summary": "This method failed its check, against 20 barriers for holes by photoemission on MoS₂ and WS₂ of one or more layers. A change of insulator was 1.31 eV off (root mean square), where 0.5 was allowed and predicting no change gives 1.28. The values were 1.0 eV off, and the worst, one each of TiO₂ and ZnO, 2.5 eV. Three changes of channel on silica were 0.95 eV off, against 0.57. Six conduction edges by internal photoemission were from 0.4 eV too low to 1.4 eV too high. These figures are from before hydrogen was tethered to the anions in the melt. The channel's gap, which the barrier for electrons subtracts, is unchecked, as are the density, the permittivity and the bonds.", "properties": {}}, "caveats": ["The barriers rest on the dipoles of the film's faces, which the potential and the assumed amount of hydrogen set, and the standard errors leave that out. The potential feels no long-range field, and nothing keeps a film unpolarised. So a stack's barriers are for the film's middle, between faces whose own can differ by 2 eV. An insulator that is grown on a sheet may meet it quite differently, and its screening of the sheet's gap isn't included.", "A stack has a gap if r²SCAN gives it over 0.3 eV at its one k-point. The others are averaged in, and the mean is unsound if they are the majority.", "By our own rule, a cell is partly crystallised if its cations' strongest Bragg peak is over half a perfect crystal's. Glassy ones have 0.15 to 0.4 of it, and some lie between.", "The hybrid's gaps of these glasses can miss those of real films by about 2 eV either way. Silica's is 9.9 eV against a measured 8.9 (Afanas'ev and Stesmans, 2000).", "The quick quench leaves defects in some films, such as molecules of water, or silicon with under four anions."], "this_stack": {"electron_barrier_ev": 1.66, "hole_barrier_ev": 0.396, "r2scan_gap_at_one_k_point_ev": 0.617}, "mean_of_all_stacks": {"electron_barrier_ev": 1.751, "hole_barrier_ev": 0.305, "percent_with_a_gap": 93.75}, "partly_crystallised": false, "strongest_bragg_peak_of_the_cations": 0.159, "closest_pair_across_without_hydrogen": {"atoms": "Se–O", "angstrom": 2.98}, "hydrogens_on_no_anion": 0, "quench_ps": 15.6, "structure_from_learned_potential": {"lattice_angstrom": [[11.424, 0.0, 0.0], [-5.712, 9.894, 0.0], [0.0, 0.0, 27.164]], "sites_fractional": [["W", 0.1522, 0.6518, 0.0641], ["Se", 0.8191, 0.3185, 0.0031], ["Se", 0.8176, 0.3185, 0.1256], ["W", 0.3201, 0.9834, 0.0642], ["Se", 0.985, 0.6515, 0.0028], ["Se", 0.9851, 0.6506, 0.1252], ["W", 0.1528, 0.1539, 0.065], ["Se", 0.8206, 0.8206, 0.0025], ["Se", 0.8183, 0.8188, 0.1242], ["W", 0.3173, 0.4848, 0.0632], ["Se", 0.9866, 0.1533, 0.0044], ["Se", 0.9846, 0.152, 0.1262], ["W", 0.4849, 0.8193, 0.0631], ["Se", 0.1502, 0.4845, 0.0026], ["Se", 0.1529, 0.4857, 0.1257], ["W", 0.4846, 0.3182, 0.0641], ["Se", 0.1528, 0.9849, 0.0058], ["Se", 0.1532, 0.9855, 0.1252], ["W", 0.6516, 0.6531, 0.063], ["Se", 0.318, 0.3173, 0.0026], ["Se", 0.3193, 0.3203, 0.1253], ["W", 0.8183, 0.9861, 0.0641], ["Se", 0.4847, 0.6519, 0.0016], ["Se", 0.4837, 0.6519, 0.1235], ["W", 0.6523, 0.1514, 0.0641], ["Se", 0.3179, 0.8181, 0.0021], ["Se", 0.3191, 0.8175, 0.1254], ["W", 0.8184, 0.485, 0.0642], ["Se", 0.4857, 0.1516, 0.0027], ["Se", 0.4843, 0.1498, 0.1244], ["W", 0.9845, 0.8169, 0.0644], ["Se", 0.6518, 0.4848, 0.0026], ["Se", 0.6512, 0.4875, 0.1244], ["W", 0.9855, 0.3196, 0.0648], ["Se", 0.6532, 0.9865, 0.0023], ["Se", 0.651, 0.9837, 0.1252], ["N", 0.0157, 0.6906, 0.4279], ["Mg", 0.4994, 0.487, 0.7521], ["Mg", 0.9426, 0.9661, 0.8672], ["N", 0.927, 0.8343, 0.6185], ["O", 0.7805, 0.5052, 0.5775], ["N", 0.1287, 0.7748, 0.534], ["Mg", 0.5164, 0.7719, 0.2487], ["O", 0.4246, 0.2731, 0.5409], ["Mg", 0.116, 0.4519, 0.4777], ["Mg", 0.3562, 0.3747, 0.5048], ["O", 0.1857, 0.774, 0.6547], ["N", 0.0311, 0.4016, 0.407], ["O", 0.6328, 0.6807, 0.5999], ["Mg", 0.6506, 0.9934, 0.3147], ["O", 0.7503, 0.188, 0.4304], ["O", 0.7846, 0.9909, 0.3673], ["Mg", 0.8095, 0.1082, 0.5385], ["Mg", 0.3847, 0.1111, 0.3571], ["O", 0.2255, 0.0642, 0.6151], ["Mg", 0.6445, 0.9897, 0.4146], ["Mg", 0.3211, 0.976, 0.648], ["Mg", 0.8807, 0.4001, 0.5636], ["Mg", 0.9257, 0.184, 0.8241], ["N", 0.7586, 0.1922, 0.8046], ["Mg", 0.6116, 0.2409, 0.8159], ["Mg", 0.95, 0.4123, 0.3367], ["N", 0.1101, 0.3961, 0.2975], ["Mg", 0.379, 0.903, 0.3086], ["O", 0.556, 0.3013, 0.6345], ["Mg", 0.1506, 0.5989, 0.2822], ["Mg", 0.7755, 0.8917, 0.5985], ["Mg", 0.3007, 0.779, 0.5105], ["O", 0.0636, 0.3818, 0.8201], ["O", 0.7875, 0.4146, 0.3676], ["Mg", 0.8819, 0.1248, 0.6589], ["Mg", 0.173, 0.5297, 0.7739], ["Mg", 0.5205, 0.3794, 0.8591], ["O", 0.3636, 0.317, 0.7229], ["O", 0.9106, 0.1088, 0.8893], ["O", 0.9993, 0.8224, 0.229], ["Mg", 0.2117, 0.3365, 0.6921], ["Mg", 0.7723, 0.3898, 0.2652], ["O", 0.6311, 0.7057, 0.2212], ["Mg", 0.2394, 0.0707, 0.8457], ["O", 0.6324, 0.5693, 0.6954], ["O", 0.204, 0.9402, 0.7942], ["O", 0.6725, 0.387, 0.4758], ["Mg", 0.2671, 0.4469, 0.2534], ["Mg", 0.05, 0.0353, 0.6375], ["O", 0.1366, 0.4653, 0.7047], ["O", 0.2712, 0.7228, 0.7577], ["Mg", 0.4193, 0.2587, 0.2735], ["O", 0.5921, 0.785, 0.8081], ["O", 0.608, 0.8103, 0.4363], ["Mg", 0.6198, 0.3492, 0.548], ["O", 0.9176, 0.5724, 0.8002], ["Mg", 0.5422, 0.9926, 0.5553], ["Mg", 0.4315, 0.639, 0.4416], ["Mg", 0.7775, 0.7762, 0.681], ["Mg", 0.589, 0.519, 0.2355], ["O", 0.2715, 0.6473, 0.4595], ["Mg", 0.0192, 0.7796, 0.7945], ["Mg", 0.6586, 0.5577, 0.4681], ["N", 0.7051, 0.3906, 0.871], ["Mg", 0.1412, 0.6176, 0.4058], ["Mg", 0.2123, 0.4615, 0.5836], ["Mg", 0.9999, 0.7476, 0.6735], ["O", 0.0495, 0.4754, 0.6046], ["O", 0.6494, 0.3322, 0.7462], ["O", 0.5596, 0.7835, 0.3202], ["O", 0.4014, 0.4023, 0.2463], ["N", 0.4473, 0.9926, 0.4912], ["Mg", 0.5586, 0.9003, 0.6742], ["Mg", 0.1608, 0.3668, 0.3667], ["O", 0.5269, 0.9481, 0.2558], ["Mg", 0.9611, 0.63, 0.4985], ["O", 0.724, 0.5392, 0.2813], ["Mg", 0.6313, 0.1881, 0.4813], ["O", 0.8025, 0.2388, 0.6711], ["Mg", 0.6855, 0.2172, 0.3642], ["N", 0.7048, 0.2051, 0.5544], ["Mg", 0.1295, 0.8285, 0.3682], ["Mg", 0.152, 0.6744, 0.5904], ["Mg", 0.7992, 0.6831, 0.5704], ["Mg", 0.7704, 0.7897, 0.7942], ["O", 0.8596, 0.9946, 0.8], ["O", 0.1512, 0.1586, 0.8012], ["Mg", 0.9578, 0.2195, 0.2802], ["O", 0.4452, 0.7019, 0.6858], ["Mg", 0.8855, 0.3963, 0.826], ["Mg", 0.3823, 0.9304, 0.4193], ["O", 0.5427, 0.9569, 0.7435], ["Mg", 0.3421, 0.9202, 0.7564], ["O", 0.8967, 0.0739, 0.4821], ["Mg", 0.8579, 0.4066, 0.4361], ["O", 0.6629, 0.9035, 0.5441], ["O", 0.3691, 0.0701, 0.7121], ["Mg", 0.7134, 0.4866, 0.646], ["O", 0.7962, 0.2233, 0.3037], ["O", 0.32, 0.4072, 0.6275], ["O", 0.3552, 0.5259, 0.7859], ["O", 0.9379, 0.0964, 0.5892], ["Mg", 0.9101, 0.6815, 0.2797], ["Mg", 0.0586, 0.1461, 0.5258], ["Mg", 0.7953, 0.586, 0.8504], ["Mg", 0.1726, 0.1176, 0.4261], ["O", 0.9867, 0.062, 0.2733], ["Mg", 0.76, 0.8701, 0.4845], ["O", 0.1746, 0.349, 0.5227], ["O", 0.1399, 0.0377, 0.5037], ["Mg", 0.4953, 0.263, 0.7022], ["O", 0.4996, 0.9941, 0.627], ["O", 0.8843, 0.5456, 0.682], ["Mg", 0.4511, 0.7396, 0.7581], ["Mg", 0.7095, 0.1966, 0.7347], ["N", 0.2485, 0.9959, 0.412], ["O", 0.1184, 0.0262, 0.8979], ["O", 0.0712, 0.1651, 0.3826], ["Mg", 0.2929, 0.1445, 0.7608], ["Mg", 0.4913, 0.5797, 0.6495], ["O", 0.6674, 0.598, 0.394], ["Mg", 0.644, 0.1871, 0.6254], ["Mg", 0.8705, 0.6829, 0.3878], ["O", 0.3283, 0.6675, 0.5668], ["N", 0.5882, 0.2835, 0.2329], ["Mg", 0.4928, 0.61, 0.8385], ["O", 0.9575, 0.4589, 0.5007], ["Mg", 0.4313, 0.3999, 0.3935], ["N", 0.9692, 0.83, 0.3342], ["O", 0.9593, 0.5364, 0.2793], ["Mg", 0.6682, 0.7747, 0.3716], ["Mg", 0.9514, 0.9967, 0.3459], ["Mg", 0.3488, 0.1227, 0.4895], ["Mg", 0.9989, 0.0225, 0.7519], ["Mg", 0.7912, 0.5379, 0.7436], ["Mg", 0.482, 0.0808, 0.2352], ["O", 0.3396, 0.2752, 0.4455], ["Mg", 0.1207, 0.8701, 0.4674], ["Mg", 0.223, 0.3493, 0.8219], ["Mg", 0.6768, 0.9845, 0.7973], ["Mg", 0.1184, 0.9617, 0.2758], ["N", 0.3217, 0.047, 0.2835], ["O", 0.8848, 0.7808, 0.8474], ["Mg", 0.6589, 0.4642, 0.3446], ["Mg", 0.5152, 0.695, 0.5488], ["Mg", 0.9676, 0.4321, 0.6709], ["N", 0.24, 0.7325, 0.345], ["Mg", 0.37, 0.6537, 0.3335], ["O", 0.4796, 0.3078, 0.3449], ["O", 0.6165, 0.5468, 0.8138], ["O", 0.0471, 0.1451, 0.6922], ["O", 0.38, 0.4325, 0.8772], ["O", 0.4225, 0.206, 0.8248], ["O", 0.3295, 0.6379, 0.258], ["Mg", 0.9228, 0.1814, 0.4183], ["O", 0.8053, 0.7238, 0.5], ["N", 0.5224, 0.0271, 0.3646], ["Mg", 0.3666, 0.2595, 0.608], ["N", 0.9102, 0.8028, 0.7367], ["Mg", 0.2544, 0.6635, 0.6874], ["Mg", 0.1044, 0.915, 0.5668], ["O", 0.7427, 0.9318, 0.6661], ["O", 0.4935, 0.5635, 0.4946], ["O", 0.3567, 0.5161, 0.3821], ["H", 0.9297, 0.989, 0.2513], ["H", 0.5969, 0.3087, 0.1967], ["H", 0.0244, 0.808, 0.1969], ["H", 0.7178, 0.7629, 0.2065], ["H", 0.7112, 0.3508, 0.9039], ["H", 0.3509, 0.4175, 0.9111], ["H", 0.9451, 0.1525, 0.9203], ["H", 0.1223, 0.9833, 0.9277]]}, "structure_after_r2scan": {"lattice_angstrom": [[11.424, 0.0, 0.0], [-5.712, 9.894, 0.0], [0.0, 0.0, 27.164]], "sites_fractional": [["W", 0.1815, 0.5803, 0.0623], ["Se", 0.8479, 0.2467, 0.0006], ["Se", 0.8471, 0.2465, 0.1244], ["W", 0.3487, 0.9119, 0.0622], ["Se", 0.0146, 0.5797, 0.0006], ["Se", 0.0146, 0.5797, 0.1241], ["W", 0.1816, 0.0802, 0.0625], ["Se", 0.8488, 0.7477, 0.9998], ["Se", 0.8445, 0.7445, 0.1229], ["W", 0.3469, 0.411, 0.0613], ["Se", 0.015, 0.0801, 0.0016], ["Se", 0.0139, 0.0788, 0.1243], ["W", 0.5141, 0.7466, 0.0616], ["Se", 0.1793, 0.4122, 0.0008], ["Se", 0.1822, 0.413, 0.1237], ["W", 0.5133, 0.2463, 0.062], ["Se", 0.1816, 0.9122, 0.0018], ["Se", 0.1819, 0.9127, 0.1235], ["W", 0.6809, 0.5801, 0.0606], ["Se", 0.3466, 0.2443, 0.9998], ["Se", 0.3478, 0.2469, 0.124], ["W", 0.8473, 0.913, 0.062], ["Se", 0.5135, 0.5797, 0.9997], ["Se", 0.5129, 0.5775, 0.122], ["W", 0.6815, 0.0808, 0.062], ["Se", 0.3472, 0.7459, 0.0002], ["Se", 0.3488, 0.7461, 0.1241], ["W", 0.8486, 0.4131, 0.0622], ["Se", 0.5142, 0.0796, 0.0005], ["Se", 0.5141, 0.0804, 0.1235], ["W", 0.013, 0.7452, 0.0622], ["Se", 0.6811, 0.4118, 0.0006], ["Se", 0.682, 0.4152, 0.1224], ["W", 0.0132, 0.2458, 0.0627], ["Se", 0.6815, 0.9141, 0.0003], ["Se", 0.6805, 0.9138, 0.1232], ["N", 0.0071, 0.7007, 0.4278], ["Mg", 0.495, 0.5059, 0.7539], ["Mg", 0.9687, 0.0027, 0.8624], ["N", 0.9213, 0.8505, 0.6191], ["O", 0.7742, 0.5204, 0.5786], ["N", 0.1215, 0.7893, 0.5345], ["Mg", 0.5013, 0.7834, 0.2466], ["O", 0.4206, 0.2921, 0.5418], ["Mg", 0.1095, 0.4655, 0.4774], ["Mg", 0.3502, 0.3908, 0.5048], ["O", 0.1813, 0.7911, 0.6562], ["N", 0.0225, 0.4138, 0.4063], ["O", 0.6264, 0.696, 0.6003], ["Mg", 0.6381, 0.0036, 0.313], ["O", 0.7411, 0.2006, 0.4294], ["O", 0.7728, 0.001, 0.3644], ["Mg", 0.8022, 0.1235, 0.5393], ["Mg", 0.372, 0.1237, 0.3554], ["O", 0.2204, 0.0812, 0.6162], ["Mg", 0.6371, 0.0024, 0.4128], ["Mg", 0.3152, 0.9936, 0.6499], ["Mg", 0.8757, 0.4158, 0.5648], ["Mg", 0.9236, 0.2059, 0.8266], ["N", 0.7562, 0.2133, 0.8072], ["Mg", 0.6103, 0.2637, 0.8179], ["Mg", 0.9415, 0.4257, 0.3355], ["N", 0.1004, 0.4043, 0.2967], ["Mg", 0.3651, 0.913, 0.3091], ["O", 0.5479, 0.3172, 0.637], ["Mg", 0.1391, 0.6053, 0.2786], ["Mg", 0.7693, 0.907, 0.599], ["Mg", 0.2931, 0.7932, 0.5102], ["O", 0.0637, 0.4021, 0.8222], ["O", 0.7784, 0.4283, 0.3657], ["Mg", 0.876, 0.1429, 0.6592], ["Mg", 0.173, 0.5486, 0.7756], ["Mg", 0.5213, 0.4038, 0.8615], ["O", 0.3533, 0.3322, 0.7288], ["O", 0.938, 0.1412, 0.8914], ["O", 0.9882, 0.8329, 0.2279], ["Mg", 0.2062, 0.3537, 0.6933], ["Mg", 0.7593, 0.3932, 0.2625], ["O", 0.6252, 0.7321, 0.2148], ["Mg", 0.2482, 0.0839, 0.8525], ["O", 0.6273, 0.5866, 0.6971], ["O", 0.2077, 0.9573, 0.7993], ["O", 0.6683, 0.4032, 0.4758], ["Mg", 0.2535, 0.4488, 0.2513], ["Mg", 0.0442, 0.052, 0.6382], ["O", 0.1323, 0.483, 0.7067], ["O", 0.2696, 0.7418, 0.7592], ["Mg", 0.4126, 0.2691, 0.2713], ["O", 0.5895, 0.8066, 0.8102], ["O", 0.6012, 0.8238, 0.4352], ["Mg", 0.6158, 0.3658, 0.5477], ["O", 0.9155, 0.5931, 0.8005], ["Mg", 0.5345, 0.0096, 0.5566], ["Mg", 0.4234, 0.6535, 0.441], ["Mg", 0.7743, 0.7947, 0.6822], ["Mg", 0.5733, 0.552, 0.2388], ["O", 0.2633, 0.6603, 0.4595], ["Mg", 0.0199, 0.8004, 0.7944], ["Mg", 0.6521, 0.5728, 0.4685], ["N", 0.7065, 0.4161, 0.8725], ["Mg", 0.1345, 0.6295, 0.4047], ["Mg", 0.2069, 0.478, 0.584], ["Mg", 0.995, 0.7647, 0.6736], ["O", 0.0448, 0.4917, 0.6062], ["O", 0.6417, 0.3496, 0.7485], ["O", 0.549, 0.7876, 0.3171], ["O", 0.3924, 0.4094, 0.2403], ["N", 0.4405, 0.0112, 0.4923], ["Mg", 0.555, 0.919, 0.675], ["Mg", 0.1523, 0.3779, 0.3663], ["O", 0.5119, 0.9556, 0.2551], ["Mg", 0.958, 0.6419, 0.4987], ["O", 0.7084, 0.5476, 0.2774], ["Mg", 0.6269, 0.2041, 0.4817], ["O", 0.7961, 0.256, 0.673], ["Mg", 0.6763, 0.2295, 0.3634], ["N", 0.6981, 0.2214, 0.5555], ["Mg", 0.118, 0.8363, 0.3674], ["Mg", 0.1485, 0.6918, 0.5915], ["Mg", 0.7942, 0.699, 0.5705], ["Mg", 0.7698, 0.8126, 0.7969], ["O", 0.8572, 0.0172, 0.8018], ["O", 0.1421, 0.1651, 0.8092], ["Mg", 0.946, 0.2261, 0.2823], ["O", 0.442, 0.7207, 0.6873], ["Mg", 0.8849, 0.4186, 0.827], ["Mg", 0.3787, 0.9565, 0.4212], ["O", 0.5423, 0.9789, 0.7447], ["Mg", 0.3409, 0.9386, 0.7585], ["O", 0.889, 0.0897, 0.4823], ["Mg", 0.8512, 0.4217, 0.4356], ["O", 0.6557, 0.9199, 0.5447], ["O", 0.3613, 0.0866, 0.7148], ["Mg", 0.7065, 0.5027, 0.6469], ["O", 0.7839, 0.2335, 0.3023], ["O", 0.315, 0.424, 0.6295], ["O", 0.3531, 0.5456, 0.7877], ["O", 0.9321, 0.1133, 0.5899], ["Mg", 0.899, 0.6883, 0.2783], ["Mg", 0.0517, 0.1619, 0.5259], ["Mg", 0.7968, 0.6109, 0.8509], ["Mg", 0.1666, 0.1332, 0.4261], ["O", 0.9785, 0.0718, 0.2731], ["Mg", 0.752, 0.8857, 0.4843], ["O", 0.1692, 0.3643, 0.5234], ["O", 0.1336, 0.0536, 0.504], ["Mg", 0.4858, 0.2799, 0.7047], ["O", 0.4937, 0.0118, 0.6287], ["O", 0.878, 0.5629, 0.6829], ["Mg", 0.4498, 0.7601, 0.7592], ["Mg", 0.701, 0.2119, 0.7365], ["N", 0.2362, 0.0067, 0.4103], ["O", 0.1208, 0.0202, 0.9045], ["O", 0.0609, 0.1753, 0.3823], ["Mg", 0.2859, 0.1575, 0.766], ["Mg", 0.487, 0.5984, 0.6505], ["O", 0.6548, 0.6057, 0.3933], ["Mg", 0.6378, 0.205, 0.6268], ["Mg", 0.8599, 0.6905, 0.3881], ["O", 0.3231, 0.6835, 0.5677], ["N", 0.5778, 0.2801, 0.2292], ["Mg", 0.4899, 0.6309, 0.8396], ["O", 0.9509, 0.4695, 0.5012], ["Mg", 0.4277, 0.4166, 0.3938], ["N", 0.9542, 0.8357, 0.3334], ["O", 0.9466, 0.543, 0.275], ["Mg", 0.6583, 0.7852, 0.37], ["Mg", 0.9409, 0.0058, 0.3462], ["Mg", 0.3423, 0.1392, 0.4921], ["Mg", 0.9899, 0.0394, 0.7516], ["Mg", 0.7855, 0.5555, 0.7445], ["Mg", 0.4633, 0.0825, 0.2329], ["O", 0.3336, 0.2905, 0.4456], ["Mg", 0.1103, 0.8833, 0.467], ["Mg", 0.2208, 0.3647, 0.8237], ["Mg", 0.6747, 0.0055, 0.7988], ["Mg", 0.1046, 0.9714, 0.276], ["N", 0.3087, 0.0566, 0.282], ["O", 0.8904, 0.8069, 0.8485], ["Mg", 0.6489, 0.4755, 0.3423], ["Mg", 0.5092, 0.7106, 0.5491], ["Mg", 0.9623, 0.4498, 0.6726], ["N", 0.2239, 0.7362, 0.3409], ["Mg", 0.3576, 0.6607, 0.3311], ["O", 0.4672, 0.3213, 0.3429], ["O", 0.6154, 0.5695, 0.8156], ["O", 0.0416, 0.1633, 0.6933], ["O", 0.3782, 0.4542, 0.8788], ["O", 0.4221, 0.2275, 0.8294], ["O", 0.3185, 0.6401, 0.2535], ["Mg", 0.9161, 0.1979, 0.4186], ["O", 0.7963, 0.7404, 0.5003], ["N", 0.5116, 0.0385, 0.3638], ["Mg", 0.3614, 0.2764, 0.6086], ["N", 0.9093, 0.8258, 0.7378], ["Mg", 0.2504, 0.6811, 0.6888], ["Mg", 0.0983, 0.9309, 0.5673], ["O", 0.7384, 0.9495, 0.6669], ["O", 0.4866, 0.579, 0.4943], ["O", 0.3487, 0.529, 0.3813], ["H", 0.921, 0.0002, 0.2507], ["H", 0.5675, 0.3318, 0.2006], ["H", 0.0257, 0.8199, 0.1981], ["H", 0.7213, 0.7912, 0.218], ["H", 0.7128, 0.3739, 0.9047], ["H", 0.3495, 0.4461, 0.9126], ["H", 0.9792, 0.1909, 0.9208], ["H", 0.0951, 0.9321, 0.9171]]}, "definitions": "The barrier for holes is the channel's valence edge less the insulator's, and that for electrons is the insulator's conduction edge less the channel's. By our own rule, the glass's valence edge passes over one filled level for every 20 anions, which in oxides usually puts it 0.2 to 0.7 eV under the highest, and with nitrogen can put it further. Its conduction edge passes over up to as many empty levels that are spread over fewer than ten atoms.", "run_times": ["r²SCAN and HSE06 on the channel in our DFT code, 2 runs (3 to 12 atoms): 24 to 45 s each on 16 vCPUs (AMD EPYC, Intel Xeon).", "melt, quench and vibrations of the glass with PET-MAD, 6 runs (136 atoms): 2,658 to 3,147 s each on 4 vCPUs (AMD EPYC).", "r²SCAN relaxation of the glass in our DFT code, 6 runs (136 atoms): 67 to 724 s each on 16 vCPUs (AMD EPYC, Intel Xeon).", "levels of the glass in our DFT code, once with HSE06 and twice with dielectric-dependent PBE0, 6 runs (136 atoms): 313 to 885 s each on 16 vCPUs (AMD EPYC, Intel Xeon).", "melt and quench of the film with PET-MAD, 16 runs (172 atoms): 2,345 to 2,972 s each on 4 vCPUs (AMD EPYC).", "relaxation of the sheet on the film with PET-MAD and D3, 16 runs (208 atoms): 515 to 872 s each on 4 vCPUs (AMD EPYC).", "r²SCAN+rVV10 relaxation of the stack in our DFT code, 16 runs (208 atoms): 94 to 367 s each on 16 vCPUs (AMD EPYC, Intel Xeon)."]}